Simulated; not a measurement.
{"formula": "Sr2In2O5", "space_group": "C2/m", "property": "point defect", "of": {"defect": "Mn on In's site"}, "method": {"name": "r²SCAN supercell at one k-point, searched from several starting structures in PBEsol, relaxed in VASP, given its energies by single points in our DFT code, corrected for its size, and set against HSE06's band edges", "program": "VASP 6.6.1 for the supercells' structures, with our DFT code for their energies, our DFT code for the band edges and the permittivity, and pydefect 0.10.1 for the correction", "known_error": "Twenty-nine levels of Ti to Cu, nearly all in tetrahedral semiconductors, were 0.2 eV from measured ones on average, but both in gaps of over 3.5 eV were 0.8 too high; formation energies were 0.5 eV off for Schottky and Frenkel pairs, nearly all in halides, and a like calculation of neutral oxygen vacancies was 0.8 eV off. All those tests but the oxygen vacancies' had VASP's energies for the supercells, and not our DFT code's. The cells weren't relaxed again in our DFT code, which would usually change the energies only slightly. A capture's relaxation and emission peak are more sensitive to that."}, "notes": ["Charges from +4 to 0 were calculated, in a supercell of 72 atoms whose images lie 10.6 Å apart. There, at one mean-value k-point, away from Γ, VASP relaxed 30 defect structures with PBEsol, and then, with r²SCAN, the best at each charge that the defect held. A relaxation stops, often at its first step in the second functional, once it is predicted to gain under 4 meV more in the first or 8 meV in the second, and that gain is counted. One that runs out of steps may have up to 50 meV left. The size correction (after Kumagai and Oba) uses a static permittivity of 10.8 to 18.6 by axis.", "The remaining notes are on the crystal's structure and ground state.", "The gap of an oxide of Zn, Cd, In or tetravalent Sn in r²SCAN is often half the real one."], "caution": "Some of these results are doubtful; see the notes after them.", "structure": {"cell": {"a": 11.621, "b": 4.124, "c": 6.694, "beta": 123.84}, "sites": [["Sr", "4i", 0.3756, 0, 0.7252], ["In", "4i", 0.1117, 0, 0.8079], ["O", "2a", 0, 0, 0], ["O", "4i", 0.122, 0, 0.4998], ["O", "4i", 0.3497, 0, 0.0836]], "relaxed_in": "r²SCAN", "starting_structure": "a calculated one from the Alexandria database"}, "values": {"host_band_gap_eV": 3.03, "stable_charges": [2, 1, 0], "further_charges_may_be_stable": true, "transition_levels": [{"charges": "+2/+1", "above_valence_band_eV": 0.82, "below_conduction_band_eV": 2.21}, {"charges": "+1/0", "above_valence_band_eV": 1.83, "below_conduction_band_eV": 1.2}], "formation_energy_with_fermi_level_at_valence_band_top_eV": {"+2": -1.7, "+1": -0.87, "0": 0.96}, "formation_energy_with_fermi_level_in_mid_gap_eV": 0.64, "growth_for_these_energies": {"favours_the_defect": "most", "chemical_potentials_from_elements_at_0_K_eV": {"Mn": null, "In": null}, "in_equilibrium_with": null}, "unpaired_electrons": {"+2": 2, "+1": 3, "0": 4}, "capture_of_a_carrier": {"charge_before": 0, "captures": "hole", "zero_phonon_line_eV": 1.83, "relaxation_energy_eV": null, "mean_phonon_energy_meV": null, "huang_rhys_factor": null, "classical_barrier_to_nonradiative_capture_eV": null, "emission_peak_if_radiative_eV": null, "emission_width_at_300_K_eV": null}}, "ground_state": {"method": "r²SCAN", "program": "our DFT code", "energy_above_hull_meV_per_atom": 87, "magnetic_order": "none"}, "notes_on_the_results": {"notes": ["Aligned by the mean electrostatic potential, HSE06's valence-band top lies 0.64 eV below r²SCAN's, and its conduction-band bottom 0.17 eV above r²SCAN's, whose gap is 2.22 eV with the supercell's settings. Unless it is said below, a deep level stays put while those edges move, so its depth changes by that edge's shift.", "The formation energies and levels are from single points in our DFT code with r²SCAN, at the same k-point, on the structures that VASP relaxed: the perfect cell's and the defect's at charges of +4, +2, +1 and 0. The elements' energies are our DFT code's too, as the chemical potentials are. The structures, the spins, the orbitals that decide which states count and the relaxation that follows a capture are VASP's. So are r²SCAN's own gap and band edges above, and the energy by which the perfect crystal traps a carrier, which therefore compares only roughly with the energies here. Any other structure's energy is VASP's, plus the two codes' difference at the nearest of those charges.", "At a charge of +2, with two unpaired electrons and 89% of the atoms' spin on one Mn, it has 5 O at 1.73 to 1.94 Å, where In had 6 O at 2.13 to 2.32 Å (of which 1 O is now 2.96 Å away), and lies 0.4 Å off the site. At a charge of +1, with three unpaired electrons and 94% of the atoms' spin on one Mn, it has 6 O at 1.91 to 2.10 Å, where In had 6 O at 2.13 to 2.32 Å. At a charge of 0, with four unpaired electrons and 96% of the atoms' spin on one Mn, it has 6 O at 1.94 to 2.50 Å, where In had 6 O at 2.13 to 2.32 Å.", "These energies put the crystal 87 meV per atom above its competing phases of other formulas, so it is taken as level with them, which narrows the chemical potentials' range or fixes them.", "At a charge of 0 the defect can capture a hole from the valence-band top, which frees 1.83 eV. The energy that the atoms then give to phonons is uncertain, since before they move the captured carrier may lie partly in a band, so it isn't given, and nor is what follows from it. Any error in HSE06's gap passes into these energies. Transitions within Mn's own d or f shells weren't calculated. The hole is taken from its band's edge, though by this method it first traps itself in this crystal, by 0.55 eV, which would lower the zero-phonon line by as much.", "Where Mn has a partly filled d or f shell, its levels are less sure, since r²SCAN misplaces such a shell. At a charge of +4 a state with four unpaired electrons lay lowest in PBEsol, but had some of its charge in a band. So the one that was kept, with no unpaired electrons, may be an excited state, and that charge more stable than it seems. No run was made at a negative charge, since the search stops where PBEsol shows no level of the defect's own for more electrons, so such a state isn't ruled out.", "With the Fermi level at the valence-band top, the formation energy is −0.66 eV at a charge of +4. By these runs that charge is never stable, and in a larger cell the defect may not keep it.", "O₂ is taken as no richer than at 1000 K and 1 bar, and all else is at 0 K. With the Fermi level less than 0.87 eV above the valence-band top its energy is below zero, so it would form until it had pushed the Fermi level back. No growth is in equilibrium with so unstable a crystal. Its own atoms' chemical potentials are on average 0.09 eV higher than those that are used, and one element's may be many times that, which would shift the formation energies, but not the levels.", "Only the nearest neighbours are listed, so longer bonds may be left out. HSE06 often makes so wide a gap too narrow, by a few tenths of an eV or, in the widest, by over 2 eV, so levels may lie further from one edge or both than is given, and one just inside the true gap may be missed. The edges' error also passes into the formation energies of charged states, and of those with a shallow or localised carrier.", "A further or more stable competing phase may rule out the chemical potentials that this study found for its formation energies, so those potentials aren't given. The formation energies themselves would hardly change.", "The remaining notes are on the crystal's structure and ground state.", "Another structure of this formula, a measured one (COD 2002271) in space group Ima2, lies 41 meV per atom below the crystal."]}, "run_times": {"this_property": ["Our DFT code, r²SCAN single point (9 atoms, 72 k-points): 4 s on 4 vCPUs (AMD EPYC).", "Our DFT code, HSE06 single point with band energies (9 atoms, 72 k-points, bands at 3 k-points): 80 s on 16 vCPUs (Intel Xeon).", "Our DFT code, r²SCAN single point with band energies (9 atoms, 135 k-points, bands at 4 k-points): 4 s on 4 vCPUs (AMD EPYC).", "Our DFT code, r²SCAN DFPT Γ-point phonons, permittivity and Born charges with their ground state (9 atoms, 120 k-points, further k-points of its own for the field's response): 32 s on 16 vCPUs (AMD EPYC).", "pydefect, finite-size charge corrections, 29 runs: 2 to 3 s each on 4 vCPUs (AMD EPYC), summing to 61 s.", "Our DFT code, r²SCAN single point, 5 runs (72 atoms, 1 k-point): from 31 s to 64 s (spin-polarised, charged cell) on 4 vCPUs (Intel Xeon), summing to 4.1 min.", "Its runs, timed or not, include those on the perfect crystal, and any on an element, but not those behind its hull of competing phases."]}}